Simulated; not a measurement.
{"material": "amorphous SiO₂/largely crystalline HfO₂ with an oxide layer of Po, at 10.9×10¹⁴ cations/cm²", "family": "thinner and thicker dipole layers between amorphous silica and largely crystalline hafnia", "design": {"dopant": "Po", "codopant": null, "share": 50, "cations": 12}, "added_cations_1e14_per_cm2": {"Po": 10.88}, "method": "Learned potentials made this structure. NEP89 quenched the two films, and PET-MAD relaxed them, and then, with every mass set to 25 u, melted the middle of the stack at 5000 K, held it at 3200 K for 4.5 ps, cooled it to 1400 K in 9 ps and then to 100 K, and relaxed it. r²SCAN at 500 eV (PAW, Γ point, dipole correction) then relaxed it for up to 12 steps, towards 0.12 eV/Å. Atoms tagged 0 stayed where the potentials put them, and those tagged 2 moved as one body. The undoped stacks' and crystalline oxides' values were calculated beforehand in the DFT code, with the same PAW files. A threshold shift is the vacuum step of a blank, which is the same stack with a layer of HfO₂, less this stack's. The blank's layer has as many cations as this one. What HSE06 adds to the blank is taken from a blank with eight. No cell was tested for whether bonds still join the silica to the hafnia.", "check_against_measurements": "At this dose the method failed its check. With La, Al and Y, mean shifts from the blank were 0.37 V off, where predicting no shift gives 0.29, though the three came out in the measured order. From the stack with no layer, which wasn't the check's zero, they were 0.20 V off. The measured values were interpolated or scaled from other doses, and the other elements and quantities are unchecked at this one. No measured shift was compared for Po.", "limits": "There is no silicon channel, gate metal or fixed charge, and the layer was put at the interface by hand. The potentials have no explicit long-range electrostatics. PET-MAD's energies favour large dipoles more than r²SCAN's do, so it probably exaggerates differences between layers. The slab's free faces can set its gap. The melt's height is fixed by an assumed volume for each oxide, which the added thickness mostly repeats.", "note": "This is one small glass. Its step scatters from glass to glass by 0.6 to 1.2 V, depending on the layer, so only the mean of many is a prediction. A state's shares are as the DFT code divides it among the atoms, and another division would give other shares.", "zero_of_the_shifts": "The blank only adds HfO₂ to HfO₂, which should shift nothing, yet its vacuum step lies 0.41 ± 0.05 V from that of the stack with no layer, for an unknown cause. So the zero of these shifts is unsure by about that much, and those from the blank were mostly more negative than the measured ones.", "threshold_shift_of_all_cells_V": {"mean": -0.994, "standard_error": 0.062, "cells": 125, "mean_from_the_stack_with_no_layer": -0.578}, "r2SCAN": {"vacuum_step_hafnia_less_silica_eV": -0.77, "slab_gap_eV": 3.015, "highest_filled_state_shares": {"O": 0.95, "Si": 0.0, "Hf": 0.05, "Po": 0.0}, "lowest_empty_state_shares": {"O": 0.48, "Si": 0.02, "Hf": 0.01, "Po": 0.49}, "threshold_shift_V": -1.1, "largest_force_left_eV_per_angstrom": 0.079, "dopants": {"Po": {"effective_coordination_number": 3.79, "oxygen_bond_angstrom": 2.095, "share_of_its_oxygens_on_Si": 0.42, "share_of_its_oxygens_on_Hf": 0.39}}, "Si_O_Si_bridges": 40, "oxygens_on_one_Si": 17, "O_O_bonds": 0}, "structure_from_the_learned_potentials": {"cell_angstrom": [10.5, 10.5, 31.0], "elements": "O Si Si O Si Si O O O O O O O O Si Si O Si O O Si O Si O O O O O O O O O Si Si Si Si O Si O O O O O O O O O Si Si Si O O Si O Si Si Si O O Si O Si O O O O O O O O Si O O O O Hf O Hf Hf O O Hf O O Hf O O O O O O O O O Hf O O O O Hf Hf O Hf Hf Hf O O Hf O Hf O O Hf Hf Hf O Hf O Hf Hf O Hf O O O O O O O O O O O O Hf O O Hf O O Hf Hf O O Po O O O O O Po Po Po O Po O O O O O O Po O Po Po O O O O O O O O Po Po O Po O Po O", "tags": "001111010100100111101010100001111000001110011111100001000101111000001001212112212111211222221112121212211222212222211212111111122121111222211212111111111111111111111111111111111111", "positions_angstrom": [[3.792, 8.636, 7.6], [7.759, 6.128, 5.867], [9.618, 1.145, 9.387], [2.747, 6.904, 14.716], [0.211, 8.635, 8.954], [4.488, 9.451, 10.903], [2.529, 9.743, 5.671], [5.647, 5.822, 16.667], [0.84, 8.974, 7.474], [9.653, 7.406, 8.849], [9.82, 1.981, 8.002], [0.315, 0.647, 5.982], [5.823, 0.21, 10.223], [5.934, 2.507, 5.576], [5.158, 8.145, 8.341], [8.731, 4.426, 13.192], [8.079, 1.14, 9.928], [3.216, 1.007, 9.031], [5.616, 9.335, 12.234], [5.305, 6.587, 7.959], [0.021, 2.231, 12.095], [7.894, 6.068, 7.478], [5.857, 7.266, 15.976], [7.062, 10.428, 5.531], [10.031, 3.719, 12.533], [6.581, 5.103, 5.419], [7.075, 1.338, 7.728], [5.059, 8.904, 5.293], [7.426, 7.683, 5.458], [2.578, 6.194, 11.502], [3.282, 8.695, 11.834], [6.107, 2.775, 9.993], [3.857, 5.209, 11.348], [0.003, 4.905, 6.006], [1.467, 10.311, 6.755], [2.9, 5.617, 5.8], [6.392, 8.9, 7.598], [5.436, 4.038, 5.884], [1.568, 2.255, 12.465], [5.36, 0.195, 15.49], [10.42, 1.981, 10.513], [0.161, 3.307, 5.852], [8.515, 2.015, 5.68], [4.067, 4.94, 9.739], [9.547, 1.108, 12.84], [1.326, 8.148, 10.048], [2.854, 2.154, 10.128], [9.272, 3.155, 15.94], [6.108, 1.409, 9.052], [7.073, 1.446, 6.11], [10.377, 5.223, 7.604], [4.625, 1.343, 8.308], [3.629, 8.592, 5.964], [6.101, 7.057, 14.409], [6.535, 8.962, 5.959], [9.963, 1.967, 6.382], [4.356, 5.309, 8.224], [3.899, 1.076, 12.409], [9.2, 5.596, 5.285], [3.015, 2.265, 11.75], [3.379, 10.167, 9.905], [2.028, 7.757, 11.448], [10.11, 10.098, 9.358], [1.372, 5.433, 5.332], [4.016, 4.548, 5.213], [2.956, 5.472, 7.425], [5.168, 4.098, 7.499], [2.117, 0.875, 7.829], [5.312, 5.735, 11.806], [3.246, 7.139, 5.392], [9.157, 5.873, 8.457], [2.274, 9.642, 16.119], [4.232, 7.347, 25.787], [4.514, 5.776, 21.498], [0.734, 10.161, 25.742], [6.312, 0.012, 20.976], [8.942, 3.433, 19.836], [0.734, 3.542, 24.252], [4.234, 8.793, 24.265], [9.043, 6.013, 13.37], [5.986, 4.956, 23.771], [2.65, 4.609, 21.592], [9.788, 1.4, 18.588], [3.58, 3.778, 12.04], [4.233, 3.541, 24.255], [6.098, 4.994, 19.549], [0.392, 7.118, 18.397], [5.986, 10.206, 23.781], [0.733, 4.907, 25.727], [7.731, 10.161, 25.742], [7.736, 4.908, 25.728], [2.484, 4.955, 23.772], [3.954, 6.842, 18.722], [5.98, 2.341, 20.049], [2.554, 10.227, 21.601], [7.731, 2.103, 25.783], [2.455, 8.841, 20.08], [7.731, 7.348, 25.786], [4.357, 0.643, 21.023], [5.983, 6.203, 25.357], [7.876, 2.056, 18.777], [4.232, 2.101, 25.786], [0.734, 8.795, 24.268], [3.996, 7.506, 20.61], [5.962, 9.971, 17.395], [2.484, 2.427, 23.97], [9.484, 7.68, 23.976], [7.734, 8.794, 24.266], [9.482, 10.207, 23.786], [5.886, 4.068, 21.301], [5.983, 7.68, 23.974], [2.483, 10.208, 23.783], [9.483, 6.202, 25.358], [9.482, 0.96, 25.366], [2.483, 6.203, 25.357], [0.808, 9.002, 22.142], [4.62, 5.054, 18.184], [0.734, 2.103, 25.782], [9.612, 10.188, 21.636], [5.983, 0.956, 25.364], [4.594, 8.277, 16.351], [9.499, 2.885, 21.573], [2.074, 6.392, 20.922], [6.765, 1.316, 17.08], [2.705, 4.993, 17.11], [9.658, 9.428, 16.942], [3.934, 8.848, 22.19], [9.482, 2.428, 23.972], [4.238, 10.159, 25.739], [8.034, 7.725, 18.984], [4.234, 4.907, 25.728], [6.986, 8.258, 16.654], [9.554, 7.021, 21.174], [0.797, 3.821, 22.014], [0.684, 7.692, 20.312], [9.484, 4.955, 23.77], [5.982, 2.428, 23.971], [7.732, 3.542, 24.253], [2.484, 7.681, 23.975], [2.1, 0.961, 19.955], [3.901, 1.794, 19.274], [2.483, 0.958, 25.365], [8.14, 1.098, 21.267], [0.734, 7.347, 25.786], [2.561, 7.689, 16.613], [2.002, 2.137, 17.752], [7.913, 9.291, 13.78], [0.883, 7.742, 12.632], [5.071, 8.23, 9.93], [5.793, 8.536, 20.368], [7.342, 0.26, 11.774], [7.551, 7.18, 20.807], [0.87, 6.21, 13.99], [7.449, 4.053, 12.24], [9.194, 7.504, 17.202], [8.467, 3.718, 14.633], [0.296, 7.381, 15.519], [7.764, 9.039, 21.93], [8.072, 9.033, 11.152], [0.129, 4.084, 16.163], [3.196, 3.866, 19.674], [3.344, 10.404, 14.301], [10.309, 9.566, 19.825], [7.154, 7.732, 12.734], [5.355, 2.262, 15.746], [8.312, 3.287, 17.204], [4.692, 2.972, 17.569], [4.184, 3.351, 22.147], [3.379, 1.774, 15.142], [7.038, 0.031, 19.122], [4.347, 0.188, 18.229], [7.684, 3.691, 22.164], [1.306, 0.04, 13.817], [9.964, 10.374, 14.584], [0.853, 0.247, 18.33], [9.821, 1.626, 15.657], [1.229, 3.997, 17.991], [8.786, 5.013, 9.773], [6.769, 4.661, 10.432], [0.234, 1.242, 21.78]]}, "structure_after_r2SCAN": {"cell_angstrom": [10.5, 10.5, 31.0], "elements": "O Si Si O Si Si O O O O O O O O Si Si O Si O O Si O Si O O O O O O O O O Si Si Si Si O Si O O O O O O O O O Si Si Si O O Si O Si Si Si O O Si O Si O O O O O O O O Si O O O O Hf O Hf Hf O O Hf O O Hf O O O O O O O O O Hf O O O O Hf Hf O Hf Hf Hf O O Hf O Hf O O Hf Hf Hf O Hf O Hf Hf O Hf O O O O O O O O O O O O Hf O O Hf O O Hf Hf O O Po O O O O O Po Po Po O Po O O O O O O Po O Po Po O O O O O O O O Po Po O Po O Po O", "tags": "001111010100100111101010100001111000001110011111100001000101111000001001212112212111211222221112121212211222212222211212111111122121111222211212111111111111111111111111111111111111", "positions_angstrom": [[3.792, 8.636, 7.6], [7.759, 6.128, 5.867], [9.691, 1.15, 9.392], [2.602, 7.024, 14.658], [0.217, 8.627, 8.943], [4.501, 9.466, 10.902], [2.529, 9.743, 5.671], [5.516, 5.952, 16.499], [0.84, 8.974, 7.474], [9.65, 7.406, 8.854], [9.82, 1.981, 8.002], [0.315, 0.647, 5.982], [5.889, 0.231, 10.18], [5.934, 2.507, 5.576], [5.158, 8.145, 8.341], [8.693, 4.416, 13.067], [8.184, 1.235, 9.989], [3.214, 1.034, 9.032], [5.615, 9.402, 12.211], [5.305, 6.587, 7.959], [0.062, 2.278, 12.033], [7.894, 6.068, 7.478], [5.698, 7.413, 15.833], [7.062, 10.428, 5.531], [10.021, 3.772, 12.394], [6.581, 5.103, 5.419], [7.075, 1.338, 7.728], [5.059, 8.904, 5.293], [7.426, 7.683, 5.458], [2.619, 6.222, 11.507], [3.276, 8.72, 11.817], [6.133, 2.783, 9.956], [3.907, 5.255, 11.342], [0.003, 4.905, 6.006], [1.467, 10.311, 6.755], [2.9, 5.617, 5.8], [6.392, 8.9, 7.598], [5.436, 4.038, 5.884], [1.599, 2.371, 12.469], [5.325, 0.315, 15.315], [10.588, 1.963, 10.457], [0.161, 3.307, 5.852], [8.515, 2.015, 5.68], [4.079, 4.949, 9.738], [9.544, 1.177, 12.748], [1.376, 8.134, 9.984], [2.884, 2.204, 10.116], [9.227, 3.202, 15.826], [6.086, 1.432, 9.024], [7.073, 1.446, 6.11], [10.377, 5.223, 7.604], [4.625, 1.343, 8.308], [3.629, 8.592, 5.964], [5.92, 7.25, 14.259], [6.535, 8.962, 5.959], [9.963, 1.967, 6.382], [4.356, 5.309, 8.224], [3.913, 1.13, 12.396], [9.2, 5.596, 5.285], [3.044, 2.331, 11.741], [3.404, 10.212, 9.923], [2.037, 7.77, 11.41], [10.125, 10.087, 9.364], [1.372, 5.433, 5.332], [4.016, 4.548, 5.213], [2.956, 5.472, 7.425], [5.168, 4.098, 7.499], [2.117, 0.875, 7.829], [5.379, 5.791, 11.727], [3.246, 7.139, 5.392], [9.157, 5.873, 8.457], [2.083, 9.747, 16.055], [4.04, 7.366, 25.582], [4.31, 5.88, 21.35], [0.542, 10.18, 25.538], [6.145, 0.008, 20.856], [8.741, 3.606, 19.692], [0.542, 3.56, 24.048], [4.042, 8.812, 24.06], [8.956, 6.002, 13.265], [5.794, 4.975, 23.566], [2.456, 4.705, 21.427], [9.613, 1.51, 18.546], [3.667, 3.82, 12.04], [4.041, 3.559, 24.05], [5.943, 5.214, 19.431], [0.255, 7.25, 18.188], [5.794, 10.225, 23.576], [0.541, 4.926, 25.522], [7.539, 10.179, 25.537], [7.544, 4.926, 25.523], [2.292, 4.974, 23.567], [3.78, 6.968, 18.494], [5.776, 2.536, 19.843], [2.397, 10.3, 21.415], [7.539, 2.122, 25.578], [2.283, 8.941, 19.868], [7.539, 7.366, 25.581], [4.224, 0.699, 20.833], [5.791, 6.222, 25.152], [7.712, 2.195, 18.649], [4.04, 2.12, 25.581], [0.542, 8.813, 24.063], [3.815, 7.589, 20.412], [5.833, 10.112, 17.259], [2.292, 2.445, 23.765], [9.292, 7.699, 23.771], [7.541, 8.813, 24.061], [9.29, 10.226, 23.581], [5.689, 4.181, 21.161], [5.791, 7.699, 23.77], [2.291, 10.226, 23.578], [9.291, 6.22, 25.153], [9.29, 0.978, 25.162], [2.291, 6.221, 25.152], [0.618, 9.054, 21.928], [4.502, 5.172, 18.023], [0.541, 2.122, 25.577], [9.43, 10.296, 21.462], [5.791, 0.974, 25.159], [4.425, 8.407, 16.224], [9.315, 2.99, 21.403], [1.895, 6.459, 20.674], [6.638, 1.464, 16.946], [2.576, 5.13, 16.929], [9.521, 9.545, 16.801], [3.766, 8.903, 21.982], [9.29, 2.447, 23.767], [4.045, 10.178, 25.534], [7.901, 7.846, 18.803], [4.042, 4.925, 25.523], [6.839, 8.386, 16.498], [9.382, 6.957, 20.92], [0.624, 3.891, 21.795], [0.492, 7.772, 20.147], [9.292, 4.974, 23.565], [5.79, 2.446, 23.766], [7.54, 3.561, 24.048], [2.292, 7.7, 23.77], [1.958, 1.084, 19.814], [3.771, 1.919, 19.117], [2.291, 0.976, 25.16], [7.932, 1.178, 21.114], [0.541, 7.366, 25.582], [2.433, 7.802, 16.56], [1.853, 2.273, 17.596], [7.964, 9.334, 13.764], [0.829, 7.758, 12.52], [5.088, 8.248, 9.93], [5.621, 8.581, 20.147], [7.379, 0.354, 11.716], [7.397, 7.217, 20.59], [0.785, 6.29, 13.92], [7.424, 3.996, 12.12], [9.043, 7.635, 17.042], [8.416, 3.658, 14.476], [0.054, 7.53, 15.285], [7.603, 9.062, 21.733], [8.097, 9.124, 11.137], [0.033, 4.203, 16.03], [3.03, 3.996, 19.461], [3.266, 10.49, 14.252], [10.126, 9.64, 19.65], [7.129, 7.848, 12.694], [5.255, 2.371, 15.613], [8.226, 3.378, 17.056], [4.572, 3.126, 17.393], [3.981, 3.414, 21.928], [3.29, 1.862, 15.072], [6.85, 0.155, 18.991], [4.185, 0.354, 17.999], [7.477, 3.757, 21.974], [1.28, 0.078, 13.665], [9.96, 10.428, 14.516], [0.682, 0.388, 18.233], [9.832, 1.681, 15.61], [1.147, 4.123, 17.847], [8.758, 5.036, 9.77], [6.758, 4.661, 10.353], [0.059, 1.328, 21.59]]}, "run_times": ["melt and quench of 2 cells with the learned potential PET-MAD, 64 runs (180 atoms): 2,282 to 5,614 s each on 4 vCPUs (AMD EPYC, Intel Xeon).", "r²SCAN relaxation, 125 runs (180 atoms): 620 to 2,383 s each on 16 vCPUs (AMD EPYC, Intel Xeon).", "HSE06 single point, 4 runs (180 atoms): 995 to 1,113 s each on 16 vCPUs (AMD EPYC)."]}